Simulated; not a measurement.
{"formula": "NiNb2O6", "space_group": "Pbcn", "property": "band gap", "method": {"name": "HSE06, without phonons or spin–orbit coupling", "program": "dft", "known_error": "In our tests on 44 magnetic insulators of 3d metals, HSE06 missed the measured gap, mostly an edge of absorption, by 0.7 eV on average, and was usually too wide."}, "notes": ["The least direct gap is taken within one spin.", "HSE06's band edges were sought on its k-mesh, at points where the ground state's bands lie at or near their edges, and where its own levels pointed to a narrower gap. So a place that symmetry doesn't fix is usually taken from those bands, and is only rough.", "Excitations within a partly filled d shell can absorb light far below this gap.", "Coordinates of k are in the reciprocal axes of the conventional cell.", "The remaining notes are on the crystal's structure and ground state.", "r²SCAN+U can choose the wrong magnetic order, or give one to a crystal that really has none."], "caution": "The crystal's structure or ground state is in some doubt; see the notes after the results.", "values": {"band_gap_eV": 4.15, "gap_type": "between opposite spins", "valence_top_at": "near k = (0, 0.2, 0.28)", "conduction_bottom_at": "near k = (0, 0, 0.17)", "least_direct_gap_eV": 4.46, "least_direct_gap_at": "near k = (0, 0, 0.14)", "sizes_of_the_largest_moments_within_atomic_spheres_μB": {"Ni": 1.72}}, "measured": ["Measured: band gap 2.2 eV (columbite-type orthorhombic)."], "structure": {"cell": {"a": 14.083, "b": 5.701, "c": 5.021}, "sites": [["Ni", "4c", 0, 0.1545, 0.25], ["Nb", "8d", 0.1588, 0.3174, 0.7456], ["O", "8d", 0.0787, 0.1156, 0.9108], ["O", "8d", 0.0945, 0.3929, 0.4213], ["O", "8d", 0.2442, 0.3763, 0.0751]], "relaxed_in": "r²SCAN+U (U = 2.4 eV on Ni)", "starting_structure": "a measured one from the Crystallography Open Database"}, "ground_state": {"method": "r²SCAN+U", "program": "dft", "energy_above_hull_meV_per_atom": 0, "band_gap_eV": 3.16, "magnetic_order": "ferromagnetic", "kind_of_order_is_decided_in_this_method": false}, "notes_on_the_results": {"notes": ["The valence top is in the majority spin, and the conduction bottom in the other.", "At their nearest, the two edges' k-points lie 0.26 Å⁻¹ apart.", "The remaining notes are on the crystal's structure and ground state.", "The magnetic order is undecided, since the lowest states are too close to rank with confidence.", "The gap depends on the order: in r²SCAN+U and on the same k-points, another state, with opposed spins and no net moment, has a gap that is 0.15 eV wider."]}, "run_times": {"this_property": ["HSE06 single point with band energies (36 atoms, 18 k-points, bands at 3 k-points, spin-polarised): 8.2 min on 16 vCPUs (Intel Xeon)."]}}